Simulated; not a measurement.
{"formula": "RuPt", "space_group": "R-3m", "property": "Bader charges", "method": {"name": "r²SCAN, with Bader's analysis of the density", "program": "our DFT code", "known_error": "In our tests on over 100 crystals, our DFT code's and VASP's mean charges of an element differed by 0.01 e in the median, and by about 0.3 e at most, in perchlorates, where our DFT code's match a calculation with all the electrons."}, "notes": ["A Bader charge is not an oxidation state: in a salt it's usually smaller, and in an alloy it also counts how the atoms share the space.", "Our own script averages the atoms' charges, and gives any maximum of the density on a bond between two like atoms of a non-metal or metalloid to those atoms.", "Electrons between the atoms, as in an electride, count as an atom's unless the density has a maximum there.", "The values leave out spin–orbit coupling."], "caution": "The crystal's structure or ground state is in some doubt; see the notes after the results.", "values": {"mean_charges_e": {"Ru": 0.17, "Pt": -0.17}, "mean_basin_volumes_Å3": {"Ru": 13.3, "Pt": 15.6}}, "structure": {"cell": {"a": 2.717, "c": 27.117}, "sites": [["Ru", "6c", 0, 0, 0.1292], ["Pt", "6c", 0, 0, 0.3778]], "relaxed_in": "r²SCAN", "starting_structure": "a calculated one from the Alexandria database"}, "ground_state": {"method": "r²SCAN", "program": "our DFT code", "energy_above_hull_meV_per_atom": 26, "magnetic_order": "none"}, "notes_on_the_results": {"notes": ["The remaining notes are on the crystal's structure and ground state.", "The crystal lies 26 meV per atom above another structure of this formula, one from Alexandria in space group P4/nmm."]}, "run_times": {"this_property": ["Our DFT code, r²SCAN single point with Bader charges (4 atoms, 3,456 k-points): 19 s on 4 vCPUs (Intel Xeon)."]}}